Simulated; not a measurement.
{"material": "amorphous Si₆₅B₂₉Y₆ oxynitride with 38% N", "nominal_atomic_percent": {"B": 11.45, "N": 23.0, "O": 37.53, "Si": 25.66, "Y": 2.37}, "how_its_cells_were_made": "The learned potential PET-MAD-S 1.6 cooled 6 melts of about 100 atoms (starting temperature 3700 to 4100 K) at 100 to 110 K/ps, with its pressure corrected to DFT's, to 45% of their starting temperature, and then to 300 K in a few ps. VASP, in r²SCAN+rVV10 without spin, then relaxed each glass's atoms and volume at 0 K. Springs kept the hot anions from pairing. So fast a quench leaves more disorder than a real glass has, and the composition may really crystallise or unmix.", "caution": "Some of these results are doubtful; see the notes after them.", "cell": "Number 1 of 6. One cell's values scatter about the glass's.", "atoms_in_the_cell": {"B": 11, "N": 23, "O": 37, "Si": 26, "Y": 2}, "structure": {"method": "A learned potential's quench, last relaxed in r²SCAN+rVV10 by our DFT code.", "cubic_cell_side_angstrom": 10.517, "positions_angstrom": {"B": [[8.92, 2.22, 3.58], [5.95, 2.41, 8.41], [4.28, 7.9, 6.92], [9.81, 5.73, 9.14], [3.95, 10.21, 5.92], [8.03, 1.35, 7.4], [5.67, 1.17, 2.52], [3.37, 4.94, 8.36], [2.26, 5.59, 4.87], [5.84, 0.14, 7.38], [8.57, 7.58, 2.23]], "N": [[4.15, 8.12, 8.31], [3.66, 8.79, 5.92], [2.31, 5.88, 8.53], [2.38, 2.56, 3.21], [3.55, 6.18, 4.15], [6.22, 10.45, 2.61], [5.0, 2.25, 2.28], [1.96, 6.46, 5.94], [7.5, 7.49, 1.21], [8.84, 4.71, 8.85], [1.25, 0.25, 4.29], [8.45, 3.98, 6.01], [9.81, 6.79, 2.19], [10.32, 6.69, 8.11], [8.54, 9.88, 0.99], [0.55, 4.17, 7.28], [7.81, 3.22, 3.41], [8.82, 0.79, 3.5], [8.37, 8.56, 3.35], [6.62, 1.31, 7.78], [1.08, 8.19, 4.17], [3.08, 0.07, 9.89], [2.81, 2.29, 0.49]], "O": [[6.37, 5.04, 2.18], [1.4, 4.74, 4.32], [0.63, 9.06, 1.96], [4.81, 6.68, 6.52], [5.94, 9.25, 10.46], [7.09, 3.18, 0.36], [8.39, 0.24, 6.64], [6.01, 7.42, 4.35], [0.67, 4.33, 1.9], [3.57, 4.55, 1.83], [4.75, 6.85, 1.58], [2.01, 6.69, 2.04], [8.11, 8.16, 5.97], [4.75, 2.22, 9.04], [10.45, 5.84, 10.34], [0.51, 0.63, 0.56], [9.01, 2.2, 7.83], [6.61, 5.68, 10.17], [9.81, 9.15, 7.36], [8.69, 4.61, 1.29], [3.75, 0.61, 4.9], [2.07, 2.02, 8.41], [1.64, 8.9, 8.18], [8.02, 8.67, 8.98], [6.4, 9.44, 7.21], [4.49, 0.25, 7.08], [3.26, 8.72, 3.41], [5.97, 4.8, 4.94], [4.37, 5.36, 9.25], [1.96, 2.33, 5.84], [2.66, 10.49, 1.98], [3.32, 3.96, 7.42], [6.51, 3.64, 8.43], [8.15, 6.02, 4.28], [3.0, 7.96, 10.37], [10.45, 8.73, 10.02], [10.2, 2.76, 3.8]], "Si": [[6.33, 6.25, 1.12], [3.52, 2.91, 1.95], [7.91, 10.19, 2.65], [8.06, 9.17, 7.35], [3.31, 1.76, 9.43], [0.97, 3.55, 3.29], [7.4, 3.8, 1.87], [1.85, 9.65, 3.23], [2.11, 0.76, 0.68], [2.97, 9.11, 9.09], [0.13, 8.33, 8.46], [7.63, 4.46, 4.72], [7.63, 7.52, 4.56], [0.72, 7.49, 2.68], [2.39, 1.46, 4.55], [2.67, 7.82, 4.87], [3.48, 6.04, 2.36], [1.09, 5.84, 7.33], [9.27, 3.79, 7.38], [5.15, 6.18, 5.01], [3.54, 6.8, 9.25], [10.2, 9.76, 0.7], [1.9, 3.12, 7.22], [7.34, 4.3, 9.63], [7.47, 8.83, 0.01], [10.08, 5.34, 1.3]], "Y": [[9.87, 9.92, 5.04], [4.56, 9.23, 1.53]]}}, "density": {"method": "The volume that VASP's r²SCAN+rVV10 gave after the learned potential's quench.", "known_error": "It was 4% from the measured density (root mean square) in 45 oxide glasses and dense films.", "g_per_cm3": 2.77}, "thermal_conductivity": {"method": "Calculated by the harmonic theory of Allen and Feldman, in r²SCAN+rVV10 without spin, by our plane-wave PAW DFT code. That relaxed the cell's atoms again at its volume, to 0.003 eV/Å, and found its force constants by perturbation theory, at 500 eV and Γ. They were interpolated to 4×4×4 wavevectors, with the long-ranged forces of the Born charges. A mode's diffusivity sums its couplings to the others by the heat flux, and we gave that sum's delta function a Gaussian's standard deviation of 1.8 meV, which is four spacings of the lower half of the modes. The modes have Bose–Einstein statistics, and the structure is frozen at every temperature. Anharmonicity, the long free paths of sound waves, any electrons' heat and a film's interfaces are left out.", "known_error": "It usually reads low, and it failed its check on films. For about 55 bulk oxide glasses at room temperature, it gave a median 0.8 of the measured value, and 0.65 to 1.1 for eight in ten. About a quarter of those were measured as diffusivities, which we multiplied by our own heat capacities. For 19 oxide and nitride films the median was 0.8 too, but that range was 0.5 to 1.6, and it predicted the changes between one laboratory's films no better than assuming none. In–Zn and In–Ga–Zn oxides read 0.45 to 0.75, and no oxide of Hf or Zr could be checked. Other temperatures are nearly unchecked, and the cold values can be much lower still, as Si₃N₄'s was at 100 K.", "at_300_k_w_per_m_k": 0.949, "along_x_y_and_z_at_300_k_w_per_m_k": [0.913, 1.05, 0.884], "by_temperature_w_per_m_k": {"100 K": 0.398, "150 K": 0.595, "200 K": 0.745, "250 K": 0.86, "300 K": 0.949, "400 K": 1.07, "500 K": 1.15, "600 K": 1.2}}, "dielectric_response": {"method": "Perturbation theory in r²SCAN+rVV10 by our DFT code, on a shifted 2×2×2 mesh, with the ions' part from the harmonic modes at Γ. One soft mode can dominate that part in a cell.", "known_error": "These weren't themselves checked against measurements. In 356 oxide cells both constants were a median 2% above those of a method in VASP, whose static constant erred by about 25% against measured oxides. That one was 1.6 to 1.8 times too high for five of nine films with much La or Zr, and only 0.4 to 0.6 of the four highest measured constants, those of Nb₂O₅, SrTa₂O₆, LaLuO₃ and a bismuth borate.", "electronic_dielectric_constant": 3.03, "static_dielectric_constant": 6.39, "mean_born_charges_e": {"B": 2.11, "N": -2.14, "O": -1.84, "Si": 3.33, "Y": 3.62}}, "notes_on_the_results": {"caution": ["In this cell, as last relaxed in r²SCAN+rVV10 by our DFT code, boron has only two neighbours within 2 Å at 1 of 11 sites. The learned potential's fast quench often leaves such atoms, which a real glass needn't have. In r²SCAN+rVV10, cells with them typically have a harmonic mode at 1,800 to 2,100 cm⁻¹, which cells without them lack."]}, "run_times": ["r²SCAN+rVV10 relaxation, perturbation theory with a field and Allen–Feldman sums in our DFT code (99 atoms): 389 s on 16 vCPUs (AMD EPYC)."]}